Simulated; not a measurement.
{"formula": "GeSiO4", "space_group": "I-4", "property": "infrared spectrum", "method": {"name": "r²SCAN, from the harmonic vibrations at Γ and the Born charges", "program": "dft", "known_error": "In our tests of r²SCAN on 200 measured infrared and Raman lines of 41 crystals, half of the frequencies were within 1.6% and nine in ten within 7%, soft ones worst, but no intensity was compared with a measurement."}, "notes": ["By symmetry, the optical modes are 3A, seen in Raman spectra alone; and 4B + 4E, seen in both Raman and infrared spectra.", "Only a few kinds of bond are examined in naming a mode's motion, so it may also stretch others.", "The lines are at their harmonic, transverse frequencies. Stability away from Γ wasn't calculated. Intensities are areas, averaged over directions and for a mole of the formula as it's written. A relative one has the largest as 100, and is null where symmetry forbids the line. Brackets give the direction of the field that is absorbed. Only the main shares of the kinetic energy are given.", "The remaining notes are on the crystal's structure and ground state.", "The gap in r²SCAN is typically 20 to 30% too narrow, by our tests."], "structure": {"cell": {"a": 4.965, "c": 7.439}, "sites": [["Ge", "2a", 0, 0, 0], ["Si", "2c", 0, 0.5, 0.25], ["O", "8g", 0.1288, 0.2606, 0.1294]], "relaxed_in": "r²SCAN", "starting_structure": "a calculated one from the Alexandria database"}, "values": {"infrared_active_lines": 8, "strongest_line_cm-1": 996, "its_intensity_km_per_mol": 1982, "total_intensity_km_per_mol": 4174, "highest_polar_longitudinal_frequency_cm-1": 1116, "lines": [{"frequency_cm-1": 153, "symmetry": "E (⊥ c)", "relative_intensity": 1, "raman_active": true, "kinetic_energy": "O 96%"}, {"frequency_cm-1": 321, "symmetry": "B (∥ c)", "relative_intensity": 13, "raman_active": true, "kinetic_energy": "O 65%, Ge 34%"}, {"frequency_cm-1": 327, "symmetry": "A", "relative_intensity": null, "raman_active": true, "kinetic_energy": "O 100%"}, {"frequency_cm-1": 368, "symmetry": "E (⊥ c)", "relative_intensity": 17, "raman_active": true, "kinetic_energy": "O 48%, Ge 33%, Si 19%"}, {"frequency_cm-1": 395, "symmetry": "A", "relative_intensity": null, "raman_active": true, "kinetic_energy": "O 100%"}, {"frequency_cm-1": 427, "symmetry": "B (∥ c)", "relative_intensity": 4, "raman_active": true, "kinetic_energy": "O 78%, Si 22%"}, {"frequency_cm-1": 633, "symmetry": "B (∥ c)", "relative_intensity": 0, "raman_active": true, "kinetic_energy": "O 42%, Si 38%, Ge 20%"}, {"frequency_cm-1": 663, "symmetry": "E (⊥ c)", "relative_intensity": 19, "raman_active": true, "kinetic_energy": "O 43%, Si 39%, Ge 18%"}, {"frequency_cm-1": 976, "symmetry": "B (∥ c)", "relative_intensity": 56, "raman_active": true, "kinetic_energy": "O 76%, Si 23%", "motion": "stretches Si–O"}, {"frequency_cm-1": 996, "symmetry": "E (⊥ c)", "relative_intensity": 100, "raman_active": true, "kinetic_energy": "O 75%, Si 24%", "motion": "stretches Si–O"}, {"frequency_cm-1": 1031, "symmetry": "A", "relative_intensity": null, "raman_active": true, "kinetic_energy": "O 100%", "motion": "stretches Si–O"}]}, "ground_state": {"method": "r²SCAN", "program": "dft", "energy_above_hull_meV_per_atom": 50, "magnetic_order": "none"}, "notes_on_the_results": {"notes": ["The Born charges, as means over directions and each element's atoms, are 3.33 for Ge, 3.32 for Si and −1.66 for O. A line's dipole needn't follow from the mean Born charges, since their principal values run from −2.85 to −1.03 for O."]}, "run_times": {"this_property": ["r²SCAN DFPT Γ-point phonons, permittivity and Born charges with their ground state (6 atoms, 5×5×5 k-mesh, further k-points of its own for the field's response): 17 s on 4 vCPUs (Intel Xeon 6975P-C)."]}}